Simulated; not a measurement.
{"formula": "Ga3AlN4", "space_group": "Pm", "property": "point defect", "of": {"defect": "interstitial H"}, "method": {"name": "DD-RSH-CAM supercell at one k-point, with the atoms held where r²SCAN left them after a search in PBEsol, and corrected for its size", "program": "VASP 6.6.1, with our DFT code for the band gap and the permittivities, and pydefect 0.10.1 for the correction", "known_error": "Hydrogen's levels were 0.13 eV from measured ones on average in eight semiconductors, though in wide gaps it came out deep where a shallow state is also seen."}, "notes": ["Charges from +1 to −1 were calculated, in a supercell of 64 atoms whose images lie 9.8 Å apart. There, at one mean-value k-point, away from Γ, VASP relaxed twelve defect structures with PBEsol, and then, with r²SCAN, the best at each charge that the defect held. A relaxation stops, often at its first step in the second functional, once it is predicted to gain under 4 meV more in the first or 8 meV in the second, and that gain is counted. One that runs out of steps may have up to 50 meV left. The size correction (after Kumagai and Oba) uses a static permittivity of 9.0 to 10.1 by axis.", "VASP then ran DD-RSH-CAM on four of the defect's structures and on the perfect cell, with the atoms held. Those are the states that were stable in r²SCAN or might become so, and the hybrid hasn't tested any other charge. The valence-band top is the perfect cell's highest level, moved by r²SCAN's step from its k-point to the true top, and the gap of 4.3 eV is DD-RSH-CAM's by our DFT code. DD-RSH-CAM's share of exact exchange falls from 100% at short range to 20% at long range, which is the inverse of the crystal's electronic permittivity, and is half way between at 0.3 Å.", "Only its likeliest places were calculated, so a lower one may have been missed. Only the nearest neighbours are listed, so longer bonds may be left out.", "The remaining notes are on the crystal's structure and ground state.", "The gap in r²SCAN is typically 20 to 30% too narrow, by our tests."], "structure": {"cell": {"a": 5.139, "b": 3.163, "c": 5.477, "beta": 90.04}, "sites": [["Ga", "1a", 0, 0, 0], ["Ga", "1a", 0.4994, 0, 0.6653], ["Ga", "1b", 0.0001, 0.5, 0.4964], ["Al", "1b", 0.4987, 0.5, 0.1642], ["N", "1a", 0.3819, 0, 0.0055], ["N", "1a", 0.879, 0, 0.6653], ["N", "1b", 0.3798, 0.5, 0.4909], ["N", "1b", 0.8675, 0.5, 0.1642]], "relaxed_in": "r²SCAN", "starting_structure": "a calculated one from the Materials Project"}, "values": {"host_band_gap_eV": 4.25, "stable_charges": [1, -1], "transition_levels": [{"charges": "+1/-1", "above_valence_band_eV": 3.4, "below_conduction_band_eV": 0.86}]}, "ground_state": {"method": "r²SCAN", "program": "our DFT code", "energy_above_hull_meV_per_atom": 4, "magnetic_order": "none"}, "notes_on_the_results": {"notes": ["As the Fermi level rises through the gap, the defect's charge goes from +1 to −1. (+1/−1) lies 3.40 eV above the valence-band top and 0.86 eV below the conduction-band bottom. It takes more than one electron at once (negative U), and there the charge 0 lies 0.75 eV higher.", "Counting from the valence-band top, the study from r²SCAN's energies, in HSE06's gap of 3.7 eV, has (+1/−1) at 2.87 eV. That puts (+1/−1) 0.85 eV below HSE06's conduction-band bottom.", "At a charge of +1, it has 1 N at 1.04 Å. At a charge of −1, it has 3 Ga at 1.79 to 1.81 Å.", "The remaining notes are on the crystal's structure and ground state.", "An estimate puts this formula's other structure higher. It rests on a stored DFT result in our DFT code's r²SCAN."]}, "run_times": {"this_property": ["Our DFT code, r²SCAN DFPT permittivity and Born charges with their ground state (8 atoms, 168 k-points, further k-points of its own for the field's response): 1.9 min on 4 vCPUs (AMD EPYC 7571).", "Our DFT code, RPA@r²SCAN dielectric matrix at one q-point with its ground state (8 atoms, 4 k-points, 799 empty bands, 150 eV screening cutoff): 26 s on 4 vCPUs (Intel Xeon).", "Our DFT code, DD-RSH-CAM single point (8 atoms, 108 k-points): 16 s on 16 vCPUs (AMD EPYC).", "Our DFT code, DD-RSH-CAM's screened stand-in single point with band energies (8 atoms, 108 k-points, bands at 1 k-point): 38 s on 16 vCPUs (AMD EPYC).", "Our DFT code, r²SCAN single point (8 atoms, 90 k-points): 5 s on 4 vCPUs (AMD EPYC 9R45).", "Our DFT code, HSE06 single point with band energies (8 atoms, 108 k-points, bands at 1 k-point): 26 s on 16 vCPUs (Intel Xeon).", "Our DFT code, r²SCAN single point with band energies (8 atoms, 216 k-points, bands at 4 k-points): 6 s on 4 vCPUs (AMD EPYC 9R45).", "Our DFT code, r²SCAN DFPT Γ-point phonons, permittivity and Born charges with their ground state (8 atoms, 168 k-points, further k-points of its own for the field's response): 50 s on 4 vCPUs (Intel Xeon Platinum 8488C).", "pydefect, finite-size charge corrections, 20 runs: 2 to 3 s each on 4 vCPUs, summing to 49 s.", "Its runs, timed or not, include those on the perfect crystal, and the semilocal search for the defect's structures."]}}